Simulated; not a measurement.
{"formula": "Na2LiCuF6", "space_group": "P2_1/c", "property": "refractive index and optical absorption", "method": {"name": "r²SCAN by independent particles, moved to HSE06's gap, without excitons, local fields, phonons or spin–orbit coupling", "program": "dft", "known_error": "We have no test on magnets, and in our tests on 54 other crystals with direct gaps over 1.2 eV, it missed the refractive index measured below the gap by 3% on average."}, "notes": ["In a magnet one shift for all transitions is crude, and those within an ion's own shell, which colour many such crystals, are missing.", "The onsets share the error of HSE06's gap. In our tests on 44 magnetic insulators of 3d metals, HSE06 missed the measured gap, mostly an edge of absorption, by 0.7 eV on average, and was usually too wide.", "The remaining notes are on the crystal's structure and ground state.", "r²SCAN can choose the wrong magnetic order, or give one to a crystal that really has none."], "caution": "The crystal's structure or ground state is in some doubt; see the notes after the results.", "values": {"refractive_index_at_long_wavelengths": 1.53, "electronic_permittivity": 2.35, "refractive_index_at_589_nm": 1.56, "birefringence_at_long_wavelengths": 0.005, "birefringence_at_589_nm": 0.006, "abbe_number": 23, "onset_of_direct_absorption_at_1_per_μm_eV": 4.25, "onset_above_band_gap_eV": 0.07, "onset_of_direct_absorption_at_10_per_μm_eV": 4.84, "direct_absorption_at_589_nm_per_μm": 0, "efficiency_of_an_ideal_solar_cell_0.5_μm_thick_by_direct_absorption_percent": 0.0}, "structure": {"cell": {"a": 5.264, "b": 5.431, "c": 9.151, "beta": 124.93}, "sites": [["Na", "4e", 0.2345, 0.057, 0.7492], ["Li", "2a", 0, 0, 0], ["Cu", "2d", 0.5, 0, 0.5], ["F", "4e", 0.1644, 0.1955, 0.4541], ["F", "4e", 0.26, 0.7132, 0.451], ["F", "4e", 0.3491, 0.0271, 0.2575]], "relaxed_in": "r²SCAN", "starting_structure": "a calculated one from the Alexandria database"}, "ground_state": {"method": "r²SCAN", "program": "dft", "energy_above_hull_meV_per_atom": 0, "magnetic_order": "antiferromagnetic"}, "notes_on_the_results": {"notes": ["Every transition is moved up by 2.01 eV, which makes the least direct gap 4.19 eV, as in HSE06. That is also its band gap, to within 0.02 eV.", "The transition across r²SCAN's least direct gap is forbidden or nearly so: its Kane energy 2|p|²/m is under 0.01 eV. The first transition at that point whose mean Kane energy is 1 eV or more lies 2.55 eV higher.", "The polarisations' onsets lie close together: their spread, from where one reaches 1 per μm to where all do, is 0.06 eV.", "Up to 11 eV, the mean ε₂, smoothed by 0.1 eV, has peaks of 0.26 at 4.4 eV, 4.2 at 5.1 eV and 4.2 at 6.9 eV.", "The remaining notes are on the crystal's structure and ground state.", "Without a U, the gap in r²SCAN of a compound with moments on an open d shell can be several times too narrow."]}, "run_times": {"this_property": ["HSE06 single point with band energies (40 atoms, 16 k-points, bands at 8 k-points, spin-polarised): 2.9 min on 16 vCPUs (AMD EPYC).", "r²SCAN single point with independent-particle optics (40 atoms, 96 k-points, 48-point k-mesh for the optics, 265 bands, k·p interpolation between the k-points, spin-polarised): 2.4 min on 16 vCPUs (Intel Xeon).", "r²SCAN single point with independent-particle optics (40 atoms, 96 k-points, 1 k-point for the optics, 53 empty bands, spin-polarised): 2.9 min on 16 vCPUs (Intel Xeon).", "Together these used 2.2 vCPU-hours."]}}